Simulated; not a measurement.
{"formula": "YNi2Ga2", "space_group": "P4/nmm", "property": "electric field gradients and quadrupole couplings", "method": {"name": "r²SCAN", "program": "our DFT code", "known_error": "In our tests on 74 crystals, none a known magnet or with a U, 83 quadrupole couplings lay typically 10% from the measured ones, but small ones can be far off, and in four salts with nearly degenerate d orbitals Fe's Mössbauer splittings were mostly 1.6 to 3 times too large."}, "notes": ["The gradients are for atoms at rest. Vzz is the tensor's principal value of largest size. A coupling is the size of eQVzz/h, for the isotope's tabulated quadrupole moment Q (Stone, IAEA, INDC(NDS)-0833, 2021). A site's number counts its element's sites in the structure's order.", "The gradients are those of the magnetic state, whose order, uneven filling of the orbitals or slight distortion can give a site a gradient or an asymmetry that the structure's symmetry forbids. Where it makes a site's atoms differ, the largest is given. An NQR line leaves out the hyperfine field of that order, which would split it."], "caution": "Some of these results are doubtful; see the notes after them.", "values": {"sites": {"Y": {"Vzz_1e21_V_per_m2": 3.27, "asymmetry": 0.0}, "Ni1": {"Vzz_1e21_V_per_m2": -1.72, "asymmetry": 0.0, "isotope": "61Ni", "quadrupole_coupling_size_MHz": 6.72, "highest_NQR_line_MHz": 3.36}, "Ni2": {"Vzz_1e21_V_per_m2": 0.24, "asymmetry": 0.0, "isotope": "61Ni", "quadrupole_coupling_size_MHz": 0.924, "highest_NQR_line_MHz": 0.462}, "Ga1": {"Vzz_1e21_V_per_m2": -3.28, "asymmetry": 0.0, "Vzz_axis": "along c", "isotope": "69Ga", "quadrupole_coupling_size_MHz": 13.6, "highest_NQR_line_MHz": 6.78}, "Ga2": {"Vzz_1e21_V_per_m2": -1.25, "asymmetry": 0.0, "Vzz_axis": "along c (towards a neighbouring Ni)", "isotope": "69Ga", "quadrupole_coupling_size_MHz": 5.18, "highest_NQR_line_MHz": 2.59}}}, "structure": {"origin_choice": 2, "cell": {"a": 4.044, "c": 9.781}, "sites": [["Y", "2c", 0.25, 0.25, 0.249], ["Ni", "2a", 0.75, 0.25, 0], ["Ni", "2c", 0.25, 0.25, 0.6332], ["Ga", "2b", 0.75, 0.25, 0.5], ["Ga", "2c", 0.25, 0.25, 0.8725]], "relaxed_in": "r²SCAN", "starting_structure": "a calculated one from the Open Quantum Materials Database"}, "ground_state": {"method": "r²SCAN", "program": "our DFT code", "energy_above_hull_meV_per_atom": 22, "magnetic_order": "antiferromagnetic", "kind_of_order_is_decided_in_this_method": false}, "notes_on_the_results": {"notes": ["By Löwdin's projections, Ga1's p orbital along the axis of Vzz holds 0.92 electrons, and the two across it 0.77 each on average; Ga2's p orbital along the axis of Vzz holds 0.89 electrons, and the two across it 0.90 each on average. These counts move charge from anions to cations, so they compare only between sites with like neighbours, and to about 0.03 electron. In our tests an imbalance of under 0.2 electron followed the gradient poorly.", "The gradient at Ni1 and Ni2 is less sure than the known error says. In our repeats of gradients over 0.3 × 10²¹ V/m² that passed our other checks, our DFT code's and VASP's sizes differed by over a quarter at 17 of 48 sites of Ni and 12 of 44 of Ir, against 4% of all others.", "At Y, Ni1 and Ni2, a coarser mesh of k-points may change the gradient by up to a quarter, or by 0.04 × 10²¹ V/m² where it is small.", "The remaining notes are on the crystal's structure and ground state.", "The magnetic order is undecided, since the lowest states are too close to rank with confidence. DFT often gives a metal weak moments that the real one lacks, so this one's may not be real."]}, "run_times": {"this_property": ["Our DFT code, r²SCAN single point with electric field gradients, 2 runs (20 atoms, spin-polarised): 36 s (288 k-points) and 46 s (576 k-points) on 16 vCPUs (AMD EPYC).", "Our DFT code, r²SCAN single point (20 atoms, 288 k-points, spin-polarised): 43 s on 16 vCPUs (AMD EPYC).", "Together these used 33 vCPU-minutes."]}}